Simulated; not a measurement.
{"series": "A molecule breaks one of a surface atom's bonds (the etchant: HF; the surface: amorphous SiO₂ with 4.1 Si–CH₃ per nm²; the site: 3; the bond: to CH₃; the atom's end groups: (CH₃); the atom's bonds to the solid: 3)", "what_changes": "the proton's relay", "about": "These values are gathered from the members' own records, and the series may have further members that aren't given here. A pair of members is compared in the methods that have both. The methods disagree on it if two put it in opposite orders, each by more than any stated margin, and it's otherwise too close to tell if one is within that margin. Signs are counted likewise. A percentage is null where the mean size is within the margin. Agreement between methods doesn't show that they're right.", "quantities": [{"quantity": "the barrier from the lowest earlier minimum on the surface to the saddle, in eV", "methods_and_checks": ["Plane-wave PAW DFT on slabs in VASP 6.6.1, with no zero-point terms. A learned potential proposed the structures, r²SCAN+rVV10 converged them, and any other method is a single point on those. Where 17 saddles from the same search were set against experiments, mostly for small molecules on silicon and metals, r²SCAN+rVV10's energy from the gas was off by 0.38 eV on average (70% of their mean size), and too low in 16. Against seven measured activation energies of eliminations from silanes, halodisilanes and germanes in the gas, r²SCAN+rVV10 with zero-point terms was off by 0.18 eV on average (8%), and missed our mark on the changes between like reactions (0.28 eV off, or about 100% of their mean size). On those molecules ωB97M-V (7%) and CCSD(T) (5%) met our marks. The highest step of one atom's removal didn't predict the measured activation energies of eight whole etches of Si and SiO₂, and missed our mark. Three of those, all by halogens or their atoms, had a stage for which no path to a stable product was found, and the other five were off by 0.8 eV on average (about 80%). These checks, and any counts of repeated searches, are from calculations in our DFT code, another code. The quickest 26 of 28 steps that were searched afresh in both codes had the same sort of outcome, though in one a search found only a part of the path. Their r²SCAN+rVV10 barriers and other energies differed by a mean 0.018 eV (under 2%), and by at most 0.05 eV but for two reaction energies (0.13 and 0.28 eV), whose searches probably found different products. The other 2 weren't compared. RPBE has no dispersion term, so can put a state that dispersion binds, as it does a large adsorbed molecule, far too high. The methods' agreement is therefore also counted without it. A value “on a cluster” is a hybrid's on the slab, corrected to the named method on a cluster that is cut from it, and so isn't independent of that hybrid's."], "members": [{"member": "HF", "note": "Its own record lists a doubt. Its layer is crowded, and the value includes that strain or its relief.", "r²SCAN+rVV10": 2.34, "CCSD(T) on a cluster": 2.74, "HSE06-D3(BJ)": 2.55, "rev-vdW-DF2": 2.33, "RPBE": 2.56, "ωB97M-V on a cluster": 2.54}, {"member": "H₂O", "note": "Its own record lists a doubt. Its layer is crowded, and the value includes that strain or its relief. A proton is held on the way by the surface's own O, so the surface helps this path as a base or a relay would. ", "r²SCAN+rVV10": 2.06, "CCSD(T) on a cluster": 2.27, "HSE06-D3(BJ)": 2.12, "rev-vdW-DF2": 1.99, "RPBE": 1.75, "ωB97M-V on a cluster": 2.15}, {"member": "NH₃", "note": "Only a later part of the step has a saddle. Its layer is crowded, and the value includes that strain or its relief."}, {"member": "none", "note": "Its own record lists a doubt. Its layer is crowded, and the value includes that strain or its relief.", "r²SCAN+rVV10": 1.97, "CCSD(T) on a cluster": 2.26, "HSE06-D3(BJ)": 2.11, "rev-vdW-DF2": 1.96, "RPBE": 2.08, "ωB97M-V on a cluster": 2.14}], "agreement": {"margin": 0.03, "all methods but CCSD(T) on a cluster and RPBE and ωB97M-V on a cluster": {"on_each_member's_sign": {"agree": 3, "disagree": 0}, "on_each_pair's_order": {"agree": 2, "disagree": 0, "too_close_to_tell": 1}}, "all methods": {"on_each_member's_sign": {"agree": 3, "disagree": 0}, "on_each_pair's_order": {"agree": 2, "disagree": 1}}, "HSE06-D3(BJ) against r²SCAN+rVV10": {"on_each_member's_sign": {"agree": 3, "disagree": 0}, "on_each_pair's_order": {"agree": 2, "disagree": 0, "too_close_to_tell": 1}, "mean_difference": 0.137, "mean_absolute_difference_as_percent_of_the_mean_size": 6.4, "mean_absolute_difference_in_changes_between_members_as_percent_of_their_mean_size": 40.5}, "rev-vdW-DF2 against r²SCAN+rVV10": {"on_each_member's_sign": {"agree": 3, "disagree": 0}, "on_each_pair's_order": {"agree": 2, "disagree": 0, "too_close_to_tell": 1}, "mean_difference": -0.03, "mean_absolute_difference_as_percent_of_the_mean_size": 1.4, "mean_absolute_difference_in_changes_between_members_as_percent_of_their_mean_size": 16.2}, "CCSD(T) on a cluster against r²SCAN+rVV10": {"on_each_member's_sign": {"agree": 3, "disagree": 0}, "on_each_pair's_order": {"agree": 2, "disagree": 0, "too_close_to_tell": 1}, "mean_difference": 0.3, "mean_absolute_difference_as_percent_of_the_mean_size": 14.1, "mean_absolute_difference_in_changes_between_members_as_percent_of_their_mean_size": 51.4}, "RPBE against r²SCAN+rVV10": {"on_each_member's_sign": {"agree": 3, "disagree": 0}, "on_each_pair's_order": {"agree": 2, "disagree": 1}, "mean_difference": 0.00667, "mean_absolute_difference_as_percent_of_the_mean_size": 10.0, "mean_absolute_difference_in_changes_between_members_as_percent_of_their_mean_size": 143.2}, "ωB97M-V on a cluster against r²SCAN+rVV10": {"on_each_member's_sign": {"agree": 3, "disagree": 0}, "on_each_pair's_order": {"agree": 2, "disagree": 0, "too_close_to_tell": 1}, "mean_difference": 0.153, "mean_absolute_difference_as_percent_of_the_mean_size": 7.2, "mean_absolute_difference_in_changes_between_members_as_percent_of_their_mean_size": 29.7}}}, {"quantity": "the largest rise on the whole way from the reactants to the products, any desorption included, in eV", "methods_and_checks": ["Plane-wave PAW DFT on slabs in VASP 6.6.1, with no zero-point terms. A learned potential proposed the structures, r²SCAN+rVV10 converged them, and any other method is a single point on those. Where 17 saddles from the same search were set against experiments, mostly for small molecules on silicon and metals, r²SCAN+rVV10's energy from the gas was off by 0.38 eV on average (70% of their mean size), and too low in 16. Against seven measured activation energies of eliminations from silanes, halodisilanes and germanes in the gas, r²SCAN+rVV10 with zero-point terms was off by 0.18 eV on average (8%), and missed our mark on the changes between like reactions (0.28 eV off, or about 100% of their mean size). On those molecules ωB97M-V (7%) and CCSD(T) (5%) met our marks. The highest step of one atom's removal didn't predict the measured activation energies of eight whole etches of Si and SiO₂, and missed our mark. Three of those, all by halogens or their atoms, had a stage for which no path to a stable product was found, and the other five were off by 0.8 eV on average (about 80%). These checks, and any counts of repeated searches, are from calculations in our DFT code, another code. The quickest 26 of 28 steps that were searched afresh in both codes had the same sort of outcome, though in one a search found only a part of the path. Their r²SCAN+rVV10 barriers and other energies differed by a mean 0.018 eV (under 2%), and by at most 0.05 eV but for two reaction energies (0.13 and 0.28 eV), whose searches probably found different products. The other 2 weren't compared. RPBE has no dispersion term, so can put a state that dispersion binds, as it does a large adsorbed molecule, far too high. The methods' agreement is therefore also counted without it. A value “on a cluster” is a hybrid's on the slab, corrected to the named method on a cluster that is cut from it, and so isn't independent of that hybrid's."], "members": [{"member": "HF", "note": "Its own record lists a doubt. Its layer is crowded, and the value includes that strain or its relief.", "r²SCAN+rVV10": 2.34, "CCSD(T) on a cluster": 2.74, "HSE06-D3(BJ)": 2.55, "rev-vdW-DF2": 2.33, "RPBE": 2.56, "ωB97M-V on a cluster": 2.54}, {"member": "H₂O", "note": "Its own record lists a doubt. Its layer is crowded, and the value includes that strain or its relief. A proton is held on the way by the surface's own O, so the surface helps this path as a base or a relay would. ", "r²SCAN+rVV10": 2.06, "CCSD(T) on a cluster": 2.27, "HSE06-D3(BJ)": 2.12, "rev-vdW-DF2": 1.99, "RPBE": 1.75, "ωB97M-V on a cluster": 2.15}, {"member": "NH₃", "note": "Only a later part of the step has a saddle. Its layer is crowded, and the value includes that strain or its relief."}, {"member": "none", "note": "Its own record lists a doubt. Its layer is crowded, and the value includes that strain or its relief.", "r²SCAN+rVV10": 1.97, "CCSD(T) on a cluster": 2.26, "HSE06-D3(BJ)": 2.11, "rev-vdW-DF2": 1.96, "RPBE": 2.08, "ωB97M-V on a cluster": 2.14}], "agreement": {"margin": 0.03, "all methods but CCSD(T) on a cluster and RPBE and ωB97M-V on a cluster": {"on_each_member's_sign": {"agree": 3, "disagree": 0}, "on_each_pair's_order": {"agree": 2, "disagree": 0, "too_close_to_tell": 1}}, "all methods": {"on_each_member's_sign": {"agree": 3, "disagree": 0}, "on_each_pair's_order": {"agree": 2, "disagree": 1}}, "HSE06-D3(BJ) against r²SCAN+rVV10": {"on_each_member's_sign": {"agree": 3, "disagree": 0}, "on_each_pair's_order": {"agree": 2, "disagree": 0, "too_close_to_tell": 1}, "mean_difference": 0.137, "mean_absolute_difference_as_percent_of_the_mean_size": 6.4, "mean_absolute_difference_in_changes_between_members_as_percent_of_their_mean_size": 40.5}, "rev-vdW-DF2 against r²SCAN+rVV10": {"on_each_member's_sign": {"agree": 3, "disagree": 0}, "on_each_pair's_order": {"agree": 2, "disagree": 0, "too_close_to_tell": 1}, "mean_difference": -0.03, "mean_absolute_difference_as_percent_of_the_mean_size": 1.4, "mean_absolute_difference_in_changes_between_members_as_percent_of_their_mean_size": 16.2}, "CCSD(T) on a cluster against r²SCAN+rVV10": {"on_each_member's_sign": {"agree": 3, "disagree": 0}, "on_each_pair's_order": {"agree": 2, "disagree": 0, "too_close_to_tell": 1}, "mean_difference": 0.3, "mean_absolute_difference_as_percent_of_the_mean_size": 14.1, "mean_absolute_difference_in_changes_between_members_as_percent_of_their_mean_size": 51.4}, "RPBE against r²SCAN+rVV10": {"on_each_member's_sign": {"agree": 3, "disagree": 0}, "on_each_pair's_order": {"agree": 2, "disagree": 1}, "mean_difference": 0.00667, "mean_absolute_difference_as_percent_of_the_mean_size": 10.0, "mean_absolute_difference_in_changes_between_members_as_percent_of_their_mean_size": 143.2}, "ωB97M-V on a cluster against r²SCAN+rVV10": {"on_each_member's_sign": {"agree": 3, "disagree": 0}, "on_each_pair's_order": {"agree": 2, "disagree": 0, "too_close_to_tell": 1}, "mean_difference": 0.153, "mean_absolute_difference_as_percent_of_the_mean_size": 7.2, "mean_absolute_difference_in_changes_between_members_as_percent_of_their_mean_size": 29.7}}}, {"quantity": "the saddle's energy from the gas, in eV", "methods_and_checks": ["Plane-wave PAW DFT on slabs in VASP 6.6.1, with no zero-point terms. A learned potential proposed the structures, r²SCAN+rVV10 converged them, and any other method is a single point on those. Where 17 saddles from the same search were set against experiments, mostly for small molecules on silicon and metals, r²SCAN+rVV10's energy from the gas was off by 0.38 eV on average (70% of their mean size), and too low in 16. Against seven measured activation energies of eliminations from silanes, halodisilanes and germanes in the gas, r²SCAN+rVV10 with zero-point terms was off by 0.18 eV on average (8%), and missed our mark on the changes between like reactions (0.28 eV off, or about 100% of their mean size). On those molecules ωB97M-V (7%) and CCSD(T) (5%) met our marks. The highest step of one atom's removal didn't predict the measured activation energies of eight whole etches of Si and SiO₂, and missed our mark. Three of those, all by halogens or their atoms, had a stage for which no path to a stable product was found, and the other five were off by 0.8 eV on average (about 80%). These checks, and any counts of repeated searches, are from calculations in our DFT code, another code. The quickest 26 of 28 steps that were searched afresh in both codes had the same sort of outcome, though in one a search found only a part of the path. Their r²SCAN+rVV10 barriers and other energies differed by a mean 0.018 eV (under 2%), and by at most 0.05 eV but for two reaction energies (0.13 and 0.28 eV), whose searches probably found different products. The other 2 weren't compared. RPBE has no dispersion term, so can put a state that dispersion binds, as it does a large adsorbed molecule, far too high. The methods' agreement is therefore also counted without it. A value “on a cluster” is a hybrid's on the slab, corrected to the named method on a cluster that is cut from it, and so isn't independent of that hybrid's."], "members": [{"member": "HF", "note": "Its own record lists a doubt. Its layer is crowded, and the value includes that strain or its relief.", "r²SCAN+rVV10": 1.35, "CCSD(T) on a cluster": 1.94, "HSE06-D3(BJ)": 1.66, "rev-vdW-DF2": 1.42, "RPBE": 2.14, "ωB97M-V on a cluster": 1.69}, {"member": "H₂O", "note": "Its own record lists a doubt. Its layer is crowded, and the value includes that strain or its relief. A proton is held on the way by the surface's own O, so the surface helps this path as a base or a relay would. ", "r²SCAN+rVV10": 0.94, "CCSD(T) on a cluster": 1.43, "HSE06-D3(BJ)": 1.22, "rev-vdW-DF2": 1.02, "RPBE": 1.78, "ωB97M-V on a cluster": 1.26}, {"member": "NH₃", "note": "Only a later part of the step has a saddle. Its layer is crowded, and the value includes that strain or its relief."}, {"member": "none", "note": "Its own record lists a doubt. Its layer is crowded, and the value includes that strain or its relief.", "r²SCAN+rVV10": 1.54, "CCSD(T) on a cluster": 1.89, "HSE06-D3(BJ)": 1.71, "rev-vdW-DF2": 1.54, "RPBE": 1.86, "ωB97M-V on a cluster": 1.75}], "agreement": {"margin": 0.03, "all methods but CCSD(T) on a cluster and RPBE and ωB97M-V on a cluster": {"on_each_member's_sign": {"agree": 3, "disagree": 0}, "on_each_pair's_order": {"agree": 3, "disagree": 0}}, "all methods": {"on_each_member's_sign": {"agree": 3, "disagree": 0}, "on_each_pair's_order": {"agree": 2, "disagree": 1}}, "HSE06-D3(BJ) against r²SCAN+rVV10": {"on_each_member's_sign": {"agree": 3, "disagree": 0}, "on_each_pair's_order": {"agree": 3, "disagree": 0}, "mean_difference": 0.253, "mean_absolute_difference_as_percent_of_the_mean_size": 19.8, "mean_absolute_difference_in_changes_between_members_as_percent_of_their_mean_size": 23.3}, "rev-vdW-DF2 against r²SCAN+rVV10": {"on_each_member's_sign": {"agree": 3, "disagree": 0}, "on_each_pair's_order": {"agree": 3, "disagree": 0}, "mean_difference": 0.05, "mean_absolute_difference_as_percent_of_the_mean_size": 3.9, "mean_absolute_difference_in_changes_between_members_as_percent_of_their_mean_size": 13.3}, "CCSD(T) on a cluster against r²SCAN+rVV10": {"on_each_member's_sign": {"agree": 3, "disagree": 0}, "on_each_pair's_order": {"agree": 2, "disagree": 1}, "mean_difference": 0.477, "mean_absolute_difference_as_percent_of_the_mean_size": 37.3, "mean_absolute_difference_in_changes_between_members_as_percent_of_their_mean_size": 40.0}, "RPBE against r²SCAN+rVV10": {"on_each_member's_sign": {"agree": 3, "disagree": 0}, "on_each_pair's_order": {"agree": 2, "disagree": 1}, "mean_difference": 0.65, "mean_absolute_difference_as_percent_of_the_mean_size": 50.9, "mean_absolute_difference_in_changes_between_members_as_percent_of_their_mean_size": 86.7}, "ωB97M-V on a cluster against r²SCAN+rVV10": {"on_each_member's_sign": {"agree": 3, "disagree": 0}, "on_each_pair's_order": {"agree": 3, "disagree": 0}, "mean_difference": 0.29, "mean_absolute_difference_as_percent_of_the_mean_size": 22.7, "mean_absolute_difference_in_changes_between_members_as_percent_of_their_mean_size": 21.7}}}, {"quantity": "the adsorption energy, in eV", "methods_and_checks": ["Plane-wave PAW DFT on slabs in VASP 6.6.1, with no zero-point terms. A learned potential proposed the structures, r²SCAN+rVV10 converged them, and any other method is a single point on those. Where 17 saddles from the same search were set against experiments, mostly for small molecules on silicon and metals, r²SCAN+rVV10's energy from the gas was off by 0.38 eV on average (70% of their mean size), and too low in 16. Against seven measured activation energies of eliminations from silanes, halodisilanes and germanes in the gas, r²SCAN+rVV10 with zero-point terms was off by 0.18 eV on average (8%), and missed our mark on the changes between like reactions (0.28 eV off, or about 100% of their mean size). On those molecules ωB97M-V (7%) and CCSD(T) (5%) met our marks. The highest step of one atom's removal didn't predict the measured activation energies of eight whole etches of Si and SiO₂, and missed our mark. Three of those, all by halogens or their atoms, had a stage for which no path to a stable product was found, and the other five were off by 0.8 eV on average (about 80%). These checks, and any counts of repeated searches, are from calculations in our DFT code, another code. The quickest 26 of 28 steps that were searched afresh in both codes had the same sort of outcome, though in one a search found only a part of the path. Their r²SCAN+rVV10 barriers and other energies differed by a mean 0.018 eV (under 2%), and by at most 0.05 eV but for two reaction energies (0.13 and 0.28 eV), whose searches probably found different products. The other 2 weren't compared. RPBE has no dispersion term, so can put a state that dispersion binds, as it does a large adsorbed molecule, far too high. The methods' agreement is therefore also counted without it. A value “on a cluster” is a hybrid's on the slab, corrected to the named method on a cluster that is cut from it, and so isn't independent of that hybrid's."], "members": [{"member": "HF", "note": "Its own record lists a doubt. Its layer is crowded, and the value includes that strain or its relief.", "r²SCAN+rVV10": -0.99, "CCSD(T) on a cluster": -0.8, "HSE06-D3(BJ)": -0.89, "rev-vdW-DF2": -0.92, "RPBE": -0.41, "ωB97M-V on a cluster": -0.85}, {"member": "H₂O", "note": "Its own record lists a doubt. Its layer is crowded, and the value includes that strain or its relief.", "r²SCAN+rVV10": -1.12, "CCSD(T) on a cluster": -0.84, "HSE06-D3(BJ)": -0.9, "rev-vdW-DF2": -0.96, "RPBE": 0.02, "ωB97M-V on a cluster": -0.89}, {"member": "NH₃", "note": "Its own record lists a doubt. Its path starts with one bond already parted, for which no saddle was located. Its layer is crowded, and the value includes that strain or its relief.", "r²SCAN+rVV10": -1.16, "CCSD(T) on a cluster": -1.02, "HSE06-D3(BJ)": -1.15, "rev-vdW-DF2": -1.13, "RPBE": -0.61, "ωB97M-V on a cluster": -1.07}, {"member": "none", "note": "Its own record lists a doubt. Its layer is crowded, and the value includes that strain or its relief.", "r²SCAN+rVV10": -0.44, "CCSD(T) on a cluster": -0.37, "HSE06-D3(BJ)": -0.41, "rev-vdW-DF2": -0.42, "RPBE": -0.22, "ωB97M-V on a cluster": -0.39}], "agreement": {"margin": 0.03, "all methods but CCSD(T) on a cluster and RPBE and ωB97M-V on a cluster": {"on_each_member's_sign": {"agree": 4, "disagree": 0}, "on_each_pair's_order": {"agree": 5, "disagree": 0, "too_close_to_tell": 1}}, "all methods": {"on_each_member's_sign": {"agree": 3, "disagree": 0, "too_close_to_tell": 1}, "on_each_pair's_order": {"agree": 4, "disagree": 2}}, "HSE06-D3(BJ) against r²SCAN+rVV10": {"on_each_member's_sign": {"agree": 4, "disagree": 0}, "on_each_pair's_order": {"agree": 5, "disagree": 0, "too_close_to_tell": 1}, "mean_difference": 0.09, "mean_absolute_difference_as_percent_of_the_mean_size": 9.7, "mean_absolute_difference_in_changes_between_members_as_percent_of_their_mean_size": 30.6}, "rev-vdW-DF2 against r²SCAN+rVV10": {"on_each_member's_sign": {"agree": 4, "disagree": 0}, "on_each_pair's_order": {"agree": 6, "disagree": 0}, "mean_difference": 0.07, "mean_absolute_difference_as_percent_of_the_mean_size": 7.5, "mean_absolute_difference_in_changes_between_members_as_percent_of_their_mean_size": 20.1}, "CCSD(T) on a cluster against r²SCAN+rVV10": {"on_each_member's_sign": {"agree": 4, "disagree": 0}, "on_each_pair's_order": {"agree": 6, "disagree": 0}, "mean_difference": 0.17, "mean_absolute_difference_as_percent_of_the_mean_size": 18.3, "mean_absolute_difference_in_changes_between_members_as_percent_of_their_mean_size": 29.7}, "RPBE against r²SCAN+rVV10": {"on_each_member's_sign": {"agree": 3, "disagree": 0, "too_close_to_tell": 1}, "on_each_pair's_order": {"agree": 4, "disagree": 2}, "mean_difference": 0.623, "mean_absolute_difference_as_percent_of_the_mean_size": 67.1, "mean_absolute_difference_in_changes_between_members_as_percent_of_their_mean_size": 121.8}, "ωB97M-V on a cluster against r²SCAN+rVV10": {"on_each_member's_sign": {"agree": 4, "disagree": 0}, "on_each_pair's_order": {"agree": 6, "disagree": 0}, "mean_difference": 0.128, "mean_absolute_difference_as_percent_of_the_mean_size": 13.7, "mean_absolute_difference_in_changes_between_members_as_percent_of_their_mean_size": 25.8}}}, {"quantity": "the reaction energy, in eV", "methods_and_checks": ["Plane-wave PAW DFT on slabs in VASP 6.6.1, with no zero-point terms. A learned potential proposed the structures, r²SCAN+rVV10 converged them, and any other method is a single point on those. Where 17 saddles from the same search were set against experiments, mostly for small molecules on silicon and metals, r²SCAN+rVV10's energy from the gas was off by 0.38 eV on average (70% of their mean size), and too low in 16. Against seven measured activation energies of eliminations from silanes, halodisilanes and germanes in the gas, r²SCAN+rVV10 with zero-point terms was off by 0.18 eV on average (8%), and missed our mark on the changes between like reactions (0.28 eV off, or about 100% of their mean size). On those molecules ωB97M-V (7%) and CCSD(T) (5%) met our marks. The highest step of one atom's removal didn't predict the measured activation energies of eight whole etches of Si and SiO₂, and missed our mark. Three of those, all by halogens or their atoms, had a stage for which no path to a stable product was found, and the other five were off by 0.8 eV on average (about 80%). These checks, and any counts of repeated searches, are from calculations in our DFT code, another code. The quickest 26 of 28 steps that were searched afresh in both codes had the same sort of outcome, though in one a search found only a part of the path. Their r²SCAN+rVV10 barriers and other energies differed by a mean 0.018 eV (under 2%), and by at most 0.05 eV but for two reaction energies (0.13 and 0.28 eV), whose searches probably found different products. The other 2 weren't compared. RPBE has no dispersion term, so can put a state that dispersion binds, as it does a large adsorbed molecule, far too high. The methods' agreement is therefore also counted without it. A value “on a cluster” is a hybrid's on the slab, corrected to the named method on a cluster that is cut from it, and so isn't independent of that hybrid's. A relay comes back unchanged, so it can't change this energy. Any differences here only show which forms of the surface and the product each case's search found."], "members": [{"member": "HF", "note": "Its own record lists a doubt. Its layer is crowded, and the value includes that strain or its relief.", "r²SCAN+rVV10": -1.71, "CCSD(T) on a cluster": -1.67, "HSE06-D3(BJ)": -1.55, "rev-vdW-DF2": -1.55, "RPBE": -1.69, "ωB97M-V on a cluster": -1.61}, {"member": "H₂O", "note": "Its own record lists a doubt. Its layer is crowded, and the value includes that strain or its relief.", "r²SCAN+rVV10": -1.71, "CCSD(T) on a cluster": -1.67, "HSE06-D3(BJ)": -1.55, "rev-vdW-DF2": -1.55, "RPBE": -1.69, "ωB97M-V on a cluster": -1.62}, {"member": "NH₃", "note": "Its own record lists a doubt. Its layer is crowded, and the value includes that strain or its relief.", "r²SCAN+rVV10": -1.71, "CCSD(T) on a cluster": -1.67, "HSE06-D3(BJ)": -1.55, "rev-vdW-DF2": -1.55, "RPBE": -1.69, "ωB97M-V on a cluster": -1.62}, {"member": "none", "note": "Its own record lists a doubt. Its layer is crowded, and the value includes that strain or its relief.", "r²SCAN+rVV10": -1.71, "CCSD(T) on a cluster": -1.67, "HSE06-D3(BJ)": -1.55, "rev-vdW-DF2": -1.55, "RPBE": -1.69, "ωB97M-V on a cluster": -1.61}], "agreement": {"margin": 0.03, "all methods but CCSD(T) on a cluster and RPBE and ωB97M-V on a cluster": {"on_each_member's_sign": {"agree": 4, "disagree": 0}, "on_each_pair's_order": {"agree": 0, "disagree": 0, "too_close_to_tell": 6}}, "all methods": {"on_each_member's_sign": {"agree": 4, "disagree": 0}, "on_each_pair's_order": {"agree": 0, "disagree": 0, "too_close_to_tell": 6}}, "HSE06-D3(BJ) against r²SCAN+rVV10": {"on_each_member's_sign": {"agree": 4, "disagree": 0}, "on_each_pair's_order": {"agree": 0, "disagree": 0, "too_close_to_tell": 6}, "mean_difference": 0.16, "mean_absolute_difference_as_percent_of_the_mean_size": 9.4, "mean_absolute_difference_in_changes_between_members_as_percent_of_their_mean_size": null}, "rev-vdW-DF2 against r²SCAN+rVV10": {"on_each_member's_sign": {"agree": 4, "disagree": 0}, "on_each_pair's_order": {"agree": 0, "disagree": 0, "too_close_to_tell": 6}, "mean_difference": 0.16, "mean_absolute_difference_as_percent_of_the_mean_size": 9.4, "mean_absolute_difference_in_changes_between_members_as_percent_of_their_mean_size": null}, "CCSD(T) on a cluster against r²SCAN+rVV10": {"on_each_member's_sign": {"agree": 4, "disagree": 0}, "on_each_pair's_order": {"agree": 0, "disagree": 0, "too_close_to_tell": 6}, "mean_difference": 0.04, "mean_absolute_difference_as_percent_of_the_mean_size": 2.3, "mean_absolute_difference_in_changes_between_members_as_percent_of_their_mean_size": null}, "RPBE against r²SCAN+rVV10": {"on_each_member's_sign": {"agree": 4, "disagree": 0}, "on_each_pair's_order": {"agree": 0, "disagree": 0, "too_close_to_tell": 6}, "mean_difference": 0.02, "mean_absolute_difference_as_percent_of_the_mean_size": 1.2, "mean_absolute_difference_in_changes_between_members_as_percent_of_their_mean_size": null}, "ωB97M-V on a cluster against r²SCAN+rVV10": {"on_each_member's_sign": {"agree": 4, "disagree": 0}, "on_each_pair's_order": {"agree": 0, "disagree": 0, "too_close_to_tell": 6}, "mean_difference": 0.095, "mean_absolute_difference_as_percent_of_the_mean_size": 5.6, "mean_absolute_difference_in_changes_between_members_as_percent_of_their_mean_size": null}}}]}